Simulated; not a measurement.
{"formula": "TaPd6Au5", "space_group": "Cmmm", "property": "relaxed structure and formation energy", "method": {"name": "r²SCAN", "program": "dft", "known_error": "On alloys and other crystals with few anions or none in our tests, it missed measured formation enthalpies by 0.05 eV per atom and volumes by 1.5% on average. Its competing phases and elements may have used any of our builds. Put on one zero, their energies agreed within 0.13 meV per atom in nine of ten, but about one magnetic run in fifty ended in another state."}, "notes": ["A learned potential took the relaxation's first steps, and DFT finished it. No distortion of lower symmetry was looked for, except any that an order of spins or orbitals brings, so the crystal may be unstable against one.", "The values with spin–orbit coupling rest on a further run, with no atom moved. All the others leave it out.", "The hull is built from a list of measured and predicted phases of these elements, in the same method. Most of those were relaxed by a learned potential and then loosely by DFT, which in a few left the potential's cell as it was.", "In our tests the cohesive energies of 22 transition metals missed by 0.4 eV per atom on average, and a compound carries its elements' errors in proportion.", "The states at the Fermi level are averaged over about 0.1 eV.", "A label such as Pd1 counts that element's sites, in the structure's order.", "The formation energy is relative to bcc Ta, fcc Pd (ferromagnetic in r²SCAN, unlike the real metal; the moments lower that metal by about 10 meV per Pd atom) and fcc Au.", "Our list of phases has no other structure of this formula, so none was compared."], "structure": {"cell": {"a": 4.064, "b": 12.215, "c": 7.768}, "sites": [["Ta", "2a", 0, 0, 0], ["Pd", "4l", 0, 0.5, 0.2365], ["Pd", "8n", 0, 0.1616, 0.2437], ["Au", "2d", 0, 0, 0.5], ["Au", "4i", 0, 0.334, 0], ["Au", "4j", 0, 0.3338, 0.5]], "relaxed_in": "r²SCAN", "before_relaxation": {"source": "a calculated one from the Alexandria database", "space_group": "Cmmm", "cell": {"a": 4.087, "b": 12.303, "c": 7.889}, "sites": [["Ta", "2a", 0, 0, 0], ["Pd", "4l", 0, 0.5, 0.2364], ["Pd", "8n", 0, 0.162, 0.2438], ["Au", "2d", 0, 0, 0.5], ["Au", "4i", 0, 0.3344, 0], ["Au", "4j", 0, 0.3341, 0.5]]}}, "values": {"formation_energy_eV_per_atom": -0.258, "energy_above_hull_meV_per_atom": 0, "cohesive_energy_eV_per_atom": 4.4, "band_gap_eV": 0.0, "states_at_fermi_level_per_eV_per_atom": 0.28, "unenhanced_sommerfeld_coefficient_mJ_per_K2_per_mol_of_atoms": 0.67, "density_g_per_cm3": 15.54, "volume_Å3_per_atom": 16.07, "magnetic_order": "none", "formation_energy_with_spin_orbit_eV_per_atom": -0.267, "band_gap_with_spin_orbit_eV": 0.0, "states_at_fermi_level_with_spin_orbit_per_eV_per_atom": 0.3, "dimensions_of_bonding": 3, "is_polar": false, "nearest_neighbours_Å": {"Ta–Pd": 2.73, "Pd–Au": 2.74}, "neighbours": {"Ta": "8 Pd (4 at 2.73 and 4 at 2.74 Å) and 4 Au at 2.87 Å [cuboctahedron]", "Pd1": "6 Au (2 at 2.74 and 4 at 2.88 Å), 2 Ta at 2.74 Å and 4 Pd at 2.83 Å [cuboctahedron]", "Pd2": "1 Ta at 2.73 Å, 7 Au at 2.78 to 2.90 Å and 4 Pd (2 at 2.83 and 2 at 2.97 Å) [cuboctahedron]", "Au1": "8 Pd (4 at 2.80 and 4 at 2.88 Å) and 4 Au at 2.87 Å [cuboctahedron]", "Au2": "8 Pd (2 at 2.74, 4 at 2.78 and 2 at 2.83 Å), 2 Ta at 2.87 Å and 2 Au at 2.89 Å [cuboctahedron]", "Au3": "8 Pd (4 at 2.85, 2 at 2.88 and 2 at 2.90 Å) and 4 Au (2 at 2.87 and 2 at 2.89 Å) [cuboctahedron]"}, "lowest_mixture_of_other_formulas": [{"formula": "TaPd5Au2", "space_group": "I4/mmm", "share_of_atoms": 0.667, "formation_energy_eV_per_atom": -0.337, "structure_is_from": "Alexandria"}, {"formula": "PdAu3", "space_group": "I4/mmm", "share_of_atoms": 0.333, "formation_energy_eV_per_atom": -0.092, "structure_is_from": "the Materials Project"}], "energy_above_that_mixture_meV_per_atom": -3}, "notes_on_the_results": {"notes": ["The relaxed crystal is itself among the listed phases, one from Alexandria.", "No lower state came from starting with parallel spins."]}, "run_times": {"relaxation_and_ground_state": ["The learned potential PET-MAD, first guess at the structure, which DFT may not use (12 atoms): 18 s on 4 vCPUs (AMD EPYC).", "r²SCAN single point, 4 runs (12 atoms): from 15 s (162 k-points, light settings) to 29 s (162 k-points, spin-polarised, light settings) on 4 vCPUs (AMD EPYC), summing to 88 s.", "r²SCAN single point (12 atoms, 480 k-points): 12 s on 16 vCPUs (AMD EPYC).", "r²SCAN relaxation (12 atoms, 216 k-points, 6 steps): 15 s on 16 vCPUs (AMD EPYC).", "r²SCAN single point with band energies (12 atoms, 240 k-points, bands at 217 k-points): 20 s on 16 vCPUs (AMD EPYC).", "r²SCAN single point with density of states (12 atoms, 96 k-points, 768-point k-mesh for the density of states): 15 s on 16 vCPUs (AMD EPYC).", "r²SCAN+SOC single point with density of states (12 atoms, 96 k-points, 768-point k-mesh for the density of states): 33 s on 16 vCPUs (AMD EPYC).", "Together these used 32 vCPU-minutes."]}}